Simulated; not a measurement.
{"formula": "TiS2", "space_group": "P-3m1", "property": "one free layer's structure and bands, and the energy to peel it off the crystal", "method": {"name": "r²SCAN+rVV10, with HSE06 for the gap that is marked so", "program": "dft", "known_error": "In our tests its exfoliation energies lay within the wide scatter of measurements for three crystals and 35% under the one measurement for a fourth, the gaps of 11 monolayers were on average a fifth narrower than tunnelling spectra give on a substrate (which itself narrows them), and the ionisation energies of three dichalcogenides were within 0.15 eV of the usual values on a substrate, so that with the narrow gaps their affinities came out 0.4 to 0.6 eV too large, while wide-gap BN's ionisation energy was 1.5 eV too small. Those tests were all without HSE06."}, "notes": ["The layer's values leave out spin–orbit coupling.", "The shortest contact between the crystal's layers is S–S.", "The layer was relaxed with about 14 Å of vacuum between its images, keeping its symmetry, and wasn't tested for distortions or unstable vibrations. Its cell is converged to about 0.3% by its stress, with any steps made between relaxations in fixed cells.", "The space group and the ground state are the bulk crystal's, as are the sizes of the errors in the later notes, though their warnings about the method hold for the layer too."], "caution": "Some of these results are doubtful; see the notes after them.", "values": {"exfoliation_energy_meV_per_Å2": 21.1, "exfoliation_energy_meV_per_atom": 71, "layer_band_gap_eV": 0.29, "layer_gap_is_direct": false, "layer_least_direct_gap_eV": 0.62, "layer_valence_top_at": "Γ", "layer_conduction_bottom_at": "M", "layer_band_gap_hse06_eV": 0.79, "layer_ionisation_energy_eV": 6.08, "layer_electron_affinity_eV": 5.79, "layer_magnetic_order": "none", "layer_thickness_between_outermost_nuclei_Å": 2.81, "layer_strain_when_freed_percent": 0.0, "layer_spacing_in_the_crystal_Å": 5.74, "shortest_contact_between_layers_Å": 3.53}, "structure": {"free_layer": {"layer_group_in_its_standard_setting": "p-3m1", "cell": {"a": 3.411, "b": 3.411, "gamma": 120.0}, "columns": ["element", "x", "y", "height_Å"], "atoms": [["Ti", 0.0, 0.0, 0.0], ["S", 0.3333, 0.6667, -1.405], ["S", 0.6667, 0.3333, 1.405]], "relaxed_in": "r²SCAN+rVV10"}, "bulk_crystal": {"cell": {"a": 3.411, "c": 5.74}, "sites": [["Ti", "1a", 0, 0, 0], ["S", "2d", "1/3", "2/3", 0.2448]], "relaxed_in": "r²SCAN+rVV10", "starting_structure": "a measured one from the Crystallography Open Database"}}, "ground_state": {"method": "r²SCAN+rVV10", "program": "dft", "energy_above_hull_meV_per_atom": 0, "magnetic_order": "none"}, "notes_on_the_results": {"notes": ["Where the edges lie is less sure than the gap, since other valleys may come close.", "In HSE06, by the DFT code, at the same positions and without spin–orbit coupling, the layer's gap is 0.79 eV, indirect by 0.39 eV. The crystal's gap in HSE06 is 0.62 eV.", "The remaining notes are on the crystal's structure and ground state.", "In r²SCAN+rVV10, a gap as narrow as this crystal's is often half the real one, or less."]}, "run_times": {"this_property": ["r²SCAN+rVV10 single point, 6 runs (3 atoms): from 3 s to 8 s (both of those: 567 k-points) on 4 vCPUs, summing to 29 s.", "r²SCAN+rVV10 relaxation in a fixed cell, 2 runs (3 atoms, 81 k-points, cell with vacuum): 8 s (2 steps) and 26 s (4 steps) on 4 vCPUs (Intel Xeon).", "r²SCAN+rVV10 single point with band energies, 2 runs (3 atoms, 81 k-points, cell with vacuum): 5 s (bands at 103 k-points) and 7 s (bands at 22 k-points) on 4 vCPUs (AMD EPYC).", "HSE06 single point with band energies, 2 runs (3 atoms): 26 s (288 k-points, bands at 3 k-points) and 30 s (144 k-points, bands at 2 k-points) on 16 vCPUs (AMD EPYC).", "HSE06 single point, 2 runs (3 atoms): 15 s (144 k-points) and 30 s (288 k-points) on 16 vCPUs.", "Together these used 32 vCPU-minutes."]}}